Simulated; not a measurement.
{"formula": "CaCu2S2", "space_group": "P-3m1", "property": "band gap under pressure", "method": {"name": "r²SCAN, from cells of slightly less and more volume with the shape and atoms relaxed, at 0 K", "program": "dft", "known_error": "In our tests of r²SCAN on nine mostly stiff crystals without moments, the gap's dE/d ln V was on average 1.0 eV from the measured one and its dE/dP 7 meV per GPa, though a soft crystal's error per GPa can be many times that."}, "notes": ["The remaining notes are on the crystal's structure and ground state.", "r²SCAN puts Cu's and Ag's filled d levels too high, so such a compound's gap is typically 0.6 to 1.1 eV too narrow, and can close."], "caution": "The crystal's structure or ground state is in some doubt; see the notes after the results.", "structure": {"cell": {"a": 3.894, "c": 6.506}, "sites": [["Ca", "1a", 0, 0, 0], ["Cu", "2d", "1/3", "2/3", 0.3744], ["S", "2d", "1/3", "2/3", 0.7412]], "relaxed_in": "r²SCAN", "starting_structure": "a measured one from the Crystallography Open Database"}, "values": {"gap_slope_with_pressure_meV_per_GPa": 51.9, "gap_slope_with_log_volume_eV": -4.34, "least_direct_gap_slope_with_log_volume_eV": -4.34, "hydrostatic_bulk_modulus_GPa": 83.6}, "ground_state": {"method": "r²SCAN", "program": "dft", "energy_above_hull_meV_per_atom": 17, "band_gap_eV": 1.62, "magnetic_order": "none"}, "notes_on_the_results": {"notes": ["With 2% less and more volume (steps of 0.02 in ln V), and the shape and atoms relaxed, the pressure changes by +1.75 and −1.60 GPa, which is a bulk modulus of 83.6 GPa. Each 1% of volume changes a by 0.34% and c by 0.33%.", "The r²SCAN gap changes by +87 meV when squeezed and by −86 meV when stretched, so dE/d ln V is −4.34 eV and dE/dP is 51.9 meV per GPa.", "The gap stays direct, so the least direct gap has nearly the same slope.", "The remaining notes are on the crystal's structure and ground state.", "Only estimates put some other structures of this formula higher, so one may still be lower. They rest partly on a stored DFT result in the DFT code's r²SCAN+rVV10, shifted by a fit to the scale of the DFT code's r²SCAN, and partly on a structure that a learned potential relaxed, and DFT didn't."]}, "run_times": {"this_property": ["r²SCAN relaxation in a fixed cell, 5 runs (5 atoms, 450 k-points): from 8 s (1 step) to 11 s (4 steps) on 4 vCPUs (AMD EPYC), summing to 48 s.", "r²SCAN single point with band energies, 3 runs (5 atoms, 144 k-points): from 7 s (bands at 38 k-points) to 8 s (bands at 51 k-points) on 4 vCPUs (AMD EPYC), summing to 22 s.", "Together these used 4.7 vCPU-minutes."]}}